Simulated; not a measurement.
{"formula": "BaCuScS3", "space_group": "Cmcm", "property": "spin–orbit splittings at the band edges", "method": {"name": "r²SCAN with spin–orbit coupling", "program": "dft", "known_error": "In our tests on 11 semiconductors with no atom heavier than tellurium, r²SCAN's split-off energies were typically 5% under the measured ones (in Carrier and Wei, arXiv:cond-mat/0403409), while its gaps are usually too narrow, and its spin splittings have had only one test against measurement (Sakano et al., arXiv:1205.3005)."}, "notes": ["The bands, and so the gap, were made self-consistent with spin–orbit coupling, with no atom moved.", "The crystal has an inversion, which with time reversal keeps every level twofold, so no band's spins are split.", "Coordinates of k are in the reciprocal axes of the conventional cell.", "The remaining notes are on the crystal's structure and ground state.", "r²SCAN puts Cu's and Ag's filled d levels too high, so such a compound's gap is typically 0.6 to 1.1 eV too narrow, and can close."], "values": {"r²SCAN_gap_without_the_coupling_eV": 1.06, "r²SCAN_gap_with_the_coupling_eV": 1.06, "valence_top_at": "Γ", "conduction_bottom_at": "zone-boundary point k = (0, 1, 0)", "valence_spin_splitting_meV": 0, "valence_spin_splitting_coefficient_α_eV_Å": 0, "conduction_spin_splitting_meV": 0, "conduction_spin_splitting_coefficient_α_eV_Å": 0}, "measured": ["Measured: band gap 2.06 eV (powder, diffuse reflection spectroscopy)."], "structure": {"cell": {"a": 3.894, "b": 13.446, "c": 9.805}, "sites": [["Ba", "4c", 0, 0.256, 0.25], ["Cu", "4c", 0, 0.5328, 0.25], ["Sc", "4a", 0, 0, 0], ["S", "4c", 0, 0.9375, 0.25], ["S", "8f", 0, 0.3732, 0.5545]], "relaxed_in": "r²SCAN", "starting_structure": "a calculated one from the Open Quantum Materials Database"}, "ground_state": {"method": "r²SCAN", "program": "dft", "energy_above_hull_meV_per_atom": 0, "magnetic_order": "none"}, "notes_on_the_results": {"notes": ["Without the coupling, the valence edge at Γ has three levels within 251 meV. With it, the second pair of levels there lies 146 meV lower than the first, and the third 251 meV lower. The closest fit to one threefold level has a split-off energy of under 1 meV. That doesn't count as a value, since unrelated levels can fit so small an energy by chance.", "Without the coupling, the conduction edge isn't a threefold level that lies clear of the other bands, so it gets no split-off energy.", "The remaining notes are on the crystal's structure and ground state.", "The crystal's relaxation began in space group Pnma with 24 atoms in the primitive cell, and ended within 0.03 Å of the higher symmetry of space group Cmcm."]}, "run_times": {"this_property": ["r²SCAN+SOC single point with band energies (12 atoms, 48 k-points, with a search for the band edges over many further k-points): 14 s on 16 vCPUs (AMD EPYC)."]}}